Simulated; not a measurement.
{"formula": "C10H10Na2O8S2", "space_group": "P2_1/c", "property": "doping limits", "method": {"name": "r²SCAN+rVV10 supercells of the charged native defects, at one k-point, corrected for their size, and set against HSE06's band edges", "program": "VASP 6.6.1, with our DFT code for the band edges and the permittivity, and pydefect 0.10.1 for the correction", "known_error": "Where two crystals' limits differed by 0.75 eV or more, the one with the lower value had reached the higher measured carrier density in 26 of 26 p-type pairs, mostly against three oxides, and 36 of 47 n-type ones, and in wide gaps the limits can be too hopeful by 0.7 eV or more."}, "notes": ["A limit is the Fermi level at which the first of these native defects costs nothing, and says nothing of whether a dopant dissolves or is shallow.", "The remaining notes are on the crystal's structure and ground state.", "The gap in r²SCAN+rVV10 is typically 20 to 30% too narrow, by our tests."], "caution": "Some of these results are doubtful; see the notes after them.", "values": {"host_band_gap_eV": 3.75, "p_type_limit_above_valence_band_eV": null, "n_type_limit_below_conduction_band_eV": null, "growth_for_these_limits": "the only one that competing phases leave"}, "structure": {"cell": {"a": 11.388, "b": 5.481, "c": 10.557, "beta": 97.23}, "sites": [["Na", "4e", 0.0874, 0.0976, 0.1599], ["H", "4e", 0.1227, 0.1456, 0.8806], ["H", "4e", 0.1336, 0.5798, 0.2943], ["H", "4e", 0.3156, 0.237, 0.8662], ["H", "4e", 0.3201, 0.5635, 0.6419], ["H", "4e", 0.4674, -0.0196, 0.7919], ["C", "4e", 0.3529, 0.6298, 0.0273], ["C", "4e", 0.3865, 0.6787, 0.6076], ["C", "4e", 0.4077, 0.2232, 0.3968], ["C", "4e", 0.4385, 0.0247, 0.4802], ["C", "4e", 0.4929, 0.1326, 0.8545], ["O", "4e", 0.0922, 0.0752, 0.7979], ["O", "4e", 0.1351, 0.7354, 0.5424], ["O", "4e", 0.1745, 0.1692, 0.5173], ["O", "4e", 0.1833, 0.6077, 0.8395], ["S", "4e", 0.1994, 0.5813, 0.9792]], "relaxed_in": "r²SCAN+rVV10", "starting_structure": "a measured one from the Crystallography Open Database"}, "ground_state": {"method": "r²SCAN+rVV10", "program": "our DFT code", "energy_above_hull_meV_per_atom": 147, "magnetic_order": "none"}, "notes_on_the_results": {"notes": ["The limits are from vacancies of Na, H, C, O and S; the vacancies of whole H₂O and C₁₀H₆S₂O₆ groups; interstitial Na, H, C, O and S; the antisites Na on H, Na on C, Na on O, Na on S, H on Na, H on C, H on O, H on S, C on Na, C on H, C on O, C on S, O on Na, O on H, O on C, O on S, S on Na, S on H, S on C and S on O. Of the sites of H, C and O, only three each were calculated. Net charges are in brackets, with any spin. The elements' usual charges are no guide here, so each is taken with its electrons paired at growing charges of both signs, up to one that is too great for it, and beyond 4 only as far as its ions' full charges lead. One that involves only Na keeps its usual charge, though. Unpaired electrons are tried where one of those states has a level for them. A listed state needn't be the defect's stable one anywhere in the gap, and at a high charge may include carriers that the host traps beside it. A defect that rebuilds its bonds in a way that wasn't calculated may cost less, which would make a limit too hopeful. No group was calculated as an interstitial. The supercell has 128 atoms, and its images lie 11.0 Å apart. There, at one mean-value k-point, away from Γ, VASP relaxed 506 defect structures with PBEsol, and then, with r²SCAN+rVV10, each defect's best at each charge that it held. A relaxation stops, often at its first step in the second functional, once it is predicted to gain under 4 meV more in the first or 8 meV in the second, and that gain is counted. One that runs out of steps may have up to 50 meV left. The size correction (after Kumagai and Oba) uses a static permittivity of 3.8 to 4.8 by axis.", "Aligned by the mean electrostatic potential, HSE06's valence-band top lies 0.34 eV below r²SCAN+rVV10's, and its conduction-band bottom 0.34 eV above r²SCAN+rVV10's, whose gap is 3.07 eV with the supercell's settings. HSE06 can make a gap this wide too narrow, and both limits too hopeful. In our tests the limits were up to 0.7 eV too hopeful in main-group oxides and nitrides, and the gaps fell shortest in salts, while those of titanates and a tantalate were about right. The chemical potentials are bounded by the crystal's competing phases, calculated in our DFT code with r²SCAN+rVV10 at 0 K, and by H₂ and O₂ at 1000 K and 1 bar, with free energies from CODATA and the NIST-JANAF tables. Any lower form of its own formula is ignored. These energies put the crystal 147 meV per atom above its competing phases of other formulas, so it is taken as level with them, which narrows the chemical potentials' range or fixes them. No growth is in equilibrium with so unstable a crystal. Its own atoms' chemical potentials are on average 0.15 eV higher than those that are used, and one element's may be many times that, which could shift a limit either way.", "p-type limit: not settled, since a calculation gave no energy for the S vacancy (2+), C on Na (3+), O on Na (+), O on Na (3+) and S on Na (3+), which might pin first. The structures that did settle put it at 2.81 eV or more, counted from the valence-band top into the gap. With the Fermi level at that value, the C₁₀H₆S₂O₆ vacancy (2+) costs nothing. This is with chemical potentials, counted from the elements at 0 K, of −2.27 eV for Na, −0.41 eV for H, 0.00 eV for C, −2.38 eV for O and 0.00 eV for S, in equilibrium with elemental C, elemental S, solid H₂O from the Materials Project, solid Na₂SO₄ from the Materials Project and solid Na₂S·9H₂O. By these energies the crystal can't form from H₂ and O₂ at 1000 K and 1 bar (−0.71 eV for H and −1.10 eV for O).", "In that growth, with the Fermi level at the valence-band top, the formation energies, in the order in which the donors would pin it, are −5.62 eV for the C₁₀H₆S₂O₆ vacancy (2+), −1.13 eV for interstitial Na (+), −0.62 eV for interstitial H (+), −0.24 eV for H on O (+), −0.20 eV for Na on O (+), 0.16 eV for Na on C (+), 0.75 eV for S on C (2+), 0.83 eV for O on C (2+), 1.40 eV for S on H (2+, spin 1/2), 2.19 eV for interstitial S (3+, spin 1/2), 0.74 eV for S on C (+, spin 1/2), 1.79 eV for interstitial S (2+), 0.93 eV for Na on H (+, spin 1/2), 0.93 eV for S on O (+, spin 1/2), 2.12 eV for Na on H (2+), 1.15 eV for S on H (+), 2.40 eV for S on Na (2+, spin 1/2), 1.27 eV for H on C (+), 1.29 eV for O on C (+, spin 1/2), 1.62 eV for interstitial S (+, spin 1/2), 1.74 eV for O on H (+), 4.60 eV for H on S (2+, spin 1/2), 2.42 eV for the H vacancy (+), 4.89 eV for interstitial C (2+), 2.72 eV for S on Na (+), 3.03 eV for C on H (+), 4.09 eV for interstitial C (+, spin 1/2) and 4.92 eV for H on S (+). Where a defect costs more at a greater charge, by these energies it never takes that charge with the Fermi level in the gap. For the O vacancy (2+), a lower form of interstitial C (2+), interstitial O (2+), a lower form of interstitial S (2+), a lower form of Na on C (+), Na on S (+), Na on S (2+), a lower form of H on C (+), a lower form of H on S (+), C on Na (+), a lower form of C on H (+), C on H (3+), C on H (2+), C on O (2+), C on O (4+), C on S (2+), O on S (2+), S on H (3+) and a lower form of S on C (2+) there is only a rough estimate from PBEsol, by which each would pin the Fermi level later. Around the C₁₀H₆S₂O₆ vacancy (2+), its 5 nearest H (at first 3.06 to 3.66 Å away) move by up to 0.2 Å outwards and 0.2 Å inwards, counted from where the group's middle was.", "n-type limit: not settled, since a calculation gave no energy for the S vacancy (2−), Na on S (−), Na on S (3−) and H on S (3−) and the atoms didn't settle around one form of H on C (−), which might pin first. The structures that did settle put it at 0.07 eV or more, counted from the conduction-band bottom into the gap. With the Fermi level at that value, O on H (−) costs nothing. This is in the same growth.", "In that growth, with the Fermi level at the conduction-band bottom, the formation energies, in the order in which the acceptors would pin it, are −0.07 eV for O on H (−), 0.07 eV for the Na vacancy (−), 0.66 eV for the C vacancy (2−), 0.48 eV for S on H (−), 0.69 eV for the C vacancy (−, spin 1/2), 0.75 eV for interstitial H (−), 0.84 eV for H on C (−), 1.78 eV for interstitial S (2−), 0.97 eV for the H vacancy (−), 2.00 eV for S on C (2−), 2.10 eV for C on S (2−), 2.37 eV for O on C (2−), 1.38 eV for interstitial S (−, spin 1/2), 1.60 eV for Na on C (−), 3.34 eV for interstitial O (2−), 1.71 eV for O on C (−, spin 1/2), 3.44 eV for H on C (2−, spin 1/2), 5.49 eV for H on C (3−), 5.66 eV for C on H (3−), 2.44 eV for C on S (−, spin 1/2), 5.11 eV for C on O (2−), 2.80 eV for S on Na (−), 3.34 eV for H on O (−), 3.49 eV for interstitial O (−, spin 1/2), 4.17 eV for C on H (−) and 4.95 eV for C on O (−, spin 1/2). Where a defect costs more at a greater charge, by these energies it never takes that charge with the Fermi level in the gap. For interstitial C (2−), a lower form of interstitial O (2−), a lower form of H on O (−), H on S (−), C on Na (−), a lower form of C on O (2−), O on Na (−), O on S (2−) and S on C (−) there is only a rough estimate from PBEsol, by which each would pin the Fermi level later. O on H (−) has 1 C at 1.26 Å, where H had 1 C at 1.08 Å, and lies 0.4 Å off the site.", "The H vacancy (3+), the H vacancy (2+), the C vacancy (2+), the C vacancy (+), the O vacancy (4+), the O vacancy (3+), the S vacancy (4+), the S vacancy (3+), the H₂O vacancy (2+), the H₂O vacancy (+), the C₁₀H₆S₂O₆ vacancy (4+), the C₁₀H₆S₂O₆ vacancy (3+), interstitial H (3+), interstitial H (2+), interstitial C (4+), interstitial C (3+), interstitial O (4+), interstitial O (3+), interstitial S (4+), Na on H (4+), Na on H (3+), Na on C (3+), Na on C (2+), Na on O (3+), Na on O (2+), Na on S (3+), H on Na (2+), H on Na (+), H on C (3+), H on C (2+), H on O (3+), H on O (2+), H on S (3+), C on O (6+), C on O (5+), C on S (4+), C on S (3+), O on H (3+), O on H (2+), O on C (4+), O on C (3+), O on S (4+), O on S (3+), S on Na (5+), S on H (5+), S on H (4+), S on C (4+), S on C (3+) and S on O (2+) are left out, since each doesn't hold that charge here, and takes electrons from the valence band or from distant atoms. The H vacancy (3−), the H vacancy (2−), the C vacancy (4−), the C vacancy (3−), the O vacancy (2−), the O vacancy (−), the S vacancy (4−), the S vacancy (3−), the H₂O vacancy (2−), the H₂O vacancy (−), the C₁₀H₆S₂O₆ vacancy (2−), the C₁₀H₆S₂O₆ vacancy (−), interstitial H (3−), interstitial H (2−), interstitial C (4−), interstitial C (3−), interstitial O (4−), interstitial O (3−), interstitial S (4−), interstitial S (3−), Na on H (2−), Na on H (−), Na on C (3−), Na on C (2−), Na on O (−), Na on S (5−), Na on S (4−), H on Na (2−), H on Na (−), H on O (3−), H on O (2−), H on S (5−), H on S (4−), C on Na (3−), C on Na (2−), C on H (2−), C on O (4−), C on O (3−), C on S (4−), C on S (3−), O on Na (3−), O on Na (2−), O on H (3−), O on H (2−), O on C (4−), O on C (3−), O on S (4−), O on S (3−), S on Na (3−), S on Na (2−), S on H (3−), S on H (2−), S on C (4−), S on C (3−), S on O (2−) and S on O (−) are left out, since each doesn't hold that charge here, and gives electrons to the conduction band or to distant atoms. Whether a defect holds a charge was tested only in PBEsol or r²SCAN, so a state that is left out might be held with the Fermi level between r²SCAN's band edge and HSE06's. One of the runs for each of the C vacancy (2+), interstitial C (2+), interstitial C (4+), interstitial O (2+), interstitial O (4+), interstitial S (2+), interstitial S (4+), Na on H (4+), Na on C (3+), Na on S (3+), H on C (3+), C on H (3+), C on O (2+), C on O (6+), C on S (4+), O on S (2+), S on C (4+), the C vacancy (2−), the C vacancy (4−), interstitial C (2−), interstitial S (4−), Na on S (5−), H on O (−), H on S (−), H on S (5−), C on Na (−), C on H (−), C on H (3−), C on O (2−), C on S (2−), O on Na (3−), O on H (−), O on S (2−), O on S (4−), S on Na (−) and S on C (4−) gave no usable energy, so a cheaper form may have been missed. A hole or an electron in a wide orbital that is made of a band's own states is taken to move with that band's edge from r²SCAN to HSE06. The formation energies above include that change, which is 0.68 eV for interstitial C (2+), 0.34 eV for H on S (2+, spin 1/2), 0.34 eV for S on O (+, spin 1/2) and 0.68 eV for H on C (3−).", "The remaining notes are on the crystal's structure and ground state.", "Its volume ends 5% smaller than in the measured structure from which it began."]}, "run_times": {"this_property": ["Our DFT code, r²SCAN single point, 2 runs (64 atoms): 9 s (16 k-points) and 17 s (72 k-points) on 16 vCPUs (AMD EPYC).", "Our DFT code, r²SCAN single point with band energies, 3 runs (64 atoms): from 10 s (36 k-points, bands at 4 k-points) to 37 s (16 k-points, bands at 67 k-points) on 16 vCPUs (AMD EPYC), summing to 62 s.", "Our DFT code, HSE06 single point with band energies (64 atoms, 8 k-points, bands at 1 k-point): 1.8 min on 32 vCPUs (Intel Xeon).", "Our DFT code, r²SCAN DFPT Γ-point phonons, permittivity and Born charges with their ground state (64 atoms, 16 k-points, further k-points of its own for the field's response): 2.8 min on 16 vCPUs (AMD EPYC).", "pydefect, finite-size charge corrections, 497 runs: 1 to 4 s each on 4 vCPUs, summing to 19 min.", "Our DFT code, r²SCAN DFPT permittivity and Born charges with their ground state (64 atoms, 16 k-points, further k-points of its own for the field's response): 50 s on 16 vCPUs (Intel Xeon).", "Our DFT code, RPA@r²SCAN dielectric matrix at one q-point with its ground state (64 atoms, 2 k-points, 2,727 empty bands, 100 eV screening cutoff): 4.2 min on 16 vCPUs (Intel Xeon).", "Our DFT code, DD-RSH-CAM single point (64 atoms, 8 k-points): 2.6 min on 32 vCPUs (Intel Xeon).", "Our DFT code, DD-RSH-CAM's screened stand-in single point with band energies (64 atoms, 8 k-points, bands at 1 k-point): 4.4 min on 32 vCPUs (AMD EPYC).", "Its runs, timed or not, include those on the perfect crystal, and any on an element, but not those behind its hull of competing phases."]}}